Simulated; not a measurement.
{"formula": "Zr2PdPtCu2Al2", "space_group": "P-4m2", "property": "plasma frequency and Fermi velocity", "method": {"name": "r²SCAN", "program": "The DFT code and BoltzTraP2 26.3.1", "known_error": "In our tests on 28 metals, its plasma frequencies missed the measured ones by 13% in the median and were mostly too high, most of all in the magnets Fe and FeSn, at 1.7 and 2.6 times the measured."}, "notes": ["BoltzTraP2 interpolated the bands from 168 irreducible k-points. The sums over the Fermi surface are at 300 K, without spin–orbit coupling. The plasma frequency is Drude's, unscreened. All electrons are taken to have one mean free path λ, which isn't calculated. Correlations that make electrons heavier are left out."], "values": {"plasma_frequency_eV": 3.3, "rms_fermi_velocity_1e5_m_per_s": 4.22, "resistivity_times_mean_free_path_1e-16_ohm_m2": 20.3, "lowest_plasma_frequency_eV": 3.24, "highest_plasma_frequency_eV": 3.33, "resistivity_times_mean_free_path_along_best_axis_1e-16_ohm_m2": 19.7, "resistivity_times_mean_free_path_along_worst_axis_1e-16_ohm_m2": 21.8}, "structure": {"cell": {"a": 4.475, "c": 6.337}, "sites": [["Zr", "2g", 0, 0.5, 0.2497], ["Pd", "1a", 0, 0, 0], ["Pt", "1c", 0.5, 0.5, 0.5], ["Cu", "1b", 0.5, 0.5, 0], ["Cu", "1d", 0, 0, 0.5], ["Al", "2g", 0, 0.5, 0.7507]], "relaxed_in": "r²SCAN", "starting_structure": "a calculated one from the Open Quantum Materials Database"}, "ground_state": {"method": "r²SCAN", "program": "dft", "energy_above_hull_meV_per_atom": 51, "magnetic_order": "none"}, "notes_on_the_results": {"notes": ["The plasma frequency is 3.33 eV in the ab plane and 3.24 along c, with a root mean square of 3.30. On their own k-mesh, these sums have 0.37 states per eV and atom at the Fermi level.", "The resistivity times λ is 19.7 × 10⁻¹⁶ Ω m² in the ab plane and 21.8 along c, with a harmonic mean of 20.3."]}, "run_times": {"this_property": ["r²SCAN single point with band energies, 2 runs (8 atoms, 384 k-points): 22 s (bands at 72 k-points) and 40 s (bands at 168 k-points) on 4 vCPUs (AMD EPYC).", "r²SCAN single point with band energies (8 atoms, 384 k-points, bands at 320 k-points): 14 s on 16 vCPUs (AMD EPYC).", "BoltzTraP2, band interpolation and Boltzmann transport, 2 runs (8 atoms, 6 bands): 4 s (72 irreducible k-points) and 4 s (168 irreducible k-points) on 4 vCPUs (AMD EPYC).", "Together these used 8.4 vCPU-minutes."]}}